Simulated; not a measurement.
{"formula": "(H3O)Cl·5H2O", "space_group": "Pbcm", "property": "Bader charges", "method": {"name": "r²SCAN+rVV10, with Bader's analysis of the density", "program": "our DFT code", "known_error": "In our tests on over 100 crystals, our DFT code's and VASP's mean charges of an element differed by 0.01 e in the median, and by about 0.3 e at most, in perchlorates, where our DFT code's match a calculation with all the electrons."}, "notes": ["Sites are numbered by element in the order of the structure's list, and are given only where an element's atoms differ by 0.05 e or more.", "A Bader charge is not an oxidation state: in a salt it's usually smaller, and in an alloy it also counts how the atoms share the space.", "Our own script averages the atoms' charges, and gives any maximum of the density on a bond between two like atoms of a non-metal or metalloid to those atoms.", "The remaining notes are on the crystal's structure and ground state.", "In a crystal of molecules, the gap in r²SCAN+rVV10 was typically 35 to 45% narrower than by G₀W₀ in our tests."], "values": {"mean_charges_e": {"O": -1.25, "H": 0.63, "Cl": -0.75}, "charges_of_unlike_sites_e": {"O1": -1.25, "O2": -1.28, "O3": -1.23, "O4": -1.25, "H1": 0.67, "H2": 0.61, "H3": 0.64, "H4": 0.61, "H5": 0.64, "H6": 0.61, "H7": 0.67}, "mean_basin_volumes_Å3": {"O": 18.4, "H": 1.8, "Cl": 33.3}}, "structure": {"cell": {"a": 6.017, "b": 6.244, "c": 18.013}, "sites": [["O", "4d", 0.0779, 0.0684, 0.25], ["O", "4d", 0.4087, 0.3185, 0.25], ["O", "8e", 0.136, 0.6314, 0.6143], ["O", "8e", 0.4148, 0.5321, 0.1319], ["H", "4d", 0.2741, 0.2153, 0.25], ["H", "8e", 0.0161, 0.6707, 0.5802], ["H", "8e", 0.0845, 0.5241, 0.7062], ["H", "8e", 0.2176, 0.5203, 0.5878], ["H", "8e", 0.312, 0.6547, 0.1281], ["H", "8e", 0.3803, 0.0577, 0.5891], ["H", "8e", 0.4044, 0.0881, 0.7025], ["Cl", "4c", 0.2421, 0.25, 0]], "relaxed_in": "r²SCAN+rVV10", "starting_structure": "a calculated one from the Materials Project"}, "ground_state": {"method": "r²SCAN+rVV10", "program": "our DFT code", "energy_above_hull_meV_per_atom": 2, "magnetic_order": "none"}, "run_times": {"this_property": ["Our DFT code, r²SCAN+rVV10 single point with Bader charges (80 atoms, 60 k-points): 24 s on 16 vCPUs (Intel Xeon)."]}}